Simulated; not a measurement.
{"material": "Pd₂Si on InGaAs₂(001)", "family": "semiconductors under one contact", "design": {"semiconductor": "InGaAs2", "face": "(001)", "contact": "Pd2Si"}, "name": "Pd₂Si on InGaAs₂(001)", "semiconductor": "InGaAs2", "semiconductor_face": "(001)", "contact": "Pd2Si", "contact_structure": "Fe₂P type", "contact_space_group": "P-62m", "spin": "none, so any magnetic order is left out", "terminating_element": null, "segregated_element": null, "method": "Periodic cells of alternating semiconductor and contact, each with two interfaces and its own orientation of the contact, which takes the strain. The learned potential PET-MAD chose each cell's endings and arrangement. Our DFT code then relaxed all but the semiconductor's middle in r²SCAN (PAW, 480 eV). A barrier joins r²SCAN's Fermi level to the bulk's HSE06 band edges through the electrostatic potential in that middle, with spin–orbit coupling in the valence edge. It and the interface energy are means of the cell's two interfaces. The interface energy is against the bulk semiconductor and the strained contact, whose strain energy is the learned potential's, at the chemical potentials given, which are in the middle of any range that is left free, and against the pure element for any added atoms. That with no reservoir has each cell at the potentials that favour it least, of those that the two crystals allow with the difference between the two mixed elements held as given. A relaxation has settled once its forces are under 0.12 eV/Å and the next step promises under 0.03 eV, or once they are under 0.35 eV/Å and two steps have gained under 0.03 eV.", "check_against_measurements": {"summary": "The calculated electron barriers were compared with 84 published values, for cleanly laid metals and a few silicides on 16 semiconductors, and their difference between two semiconductors under one contact was 0.42 eV off (root mean square), or 0.38 eV without two partly finished cases. Diamond, SiC, GaN and ZnO were then set aside, as their barriers had been 0.6 to 1.2 eV off in separate checks of changing the contact, and on the other eleven it was 0.30 eV off, against 0.58 eV for predicting none, with barriers that were 0.16 eV too low on average, and nearly 0.4 eV on ZnS, ZnTe and CdTe. The difference between two contacts on one III–V crystal was worse than predicting none, and so was that between two nitrides or other such compounds on Si or Ge. On Ge, counting a later comparison, six of the seven contacts that were calculated under 0.35 eV measure 0.49 to 0.60. The ordered alloys, InAs, GaSb, AlSb, AlP, BP, BAs, BeTe, CdSe, the polar faces of CdS, compound contacts on any of these but Si and Ge, hole barriers, interface energies and the effect of changing the face are unchecked.", "properties": {"electron barrier": {"bar": "missed, with an error in a change of 0.42 eV, against a bar of 0.40 and 1.50 for predicting no change, once two partly finished cases are counted", "least_change_taken_as_resolved": "0.45 eV"}}, "failed": {"a barrier's change between two contacts on one III–V crystal": "an error in a change of 0.22 eV, against a bar of 0.40 and 0.17 for predicting no change", "a barrier's change between two nitrides or other such compounds on Si or Ge": "an error in a change of 0.36 eV, against a bar of 0.40 and 0.26 for predicting no change"}}, "notes": ["with one cell, the barrier is that of the arrangement found, and another search could give a different one", "arsenic's chemical potential is against its layers as r²SCAN relaxed them, which lie much further apart than in grey arsenic", "every interface is clean and at 0 K; the search lets the outer 3 to 4 Å of each crystal mix, which for a reactive metal can take up most or all of the contact, as that may be only 11 Å thick", "the search is short and can miss the lowest arrangement, and the barriers have no image lowering or band bending", "the k-mesh is shifted to leave out the zone's centre, so states at a band's very edge aren't sampled; a negative barrier means that the Fermi level lies in the band, and its size is rough", "VASP supplied the band edges' small steps from the k-mesh to the true extrema, and the spin–orbit shift", "the two mixed elements' chemical potentials differ as the energies of formation of InAs and GaAs do, or as nearly as the contact allows", "InGaAs₂ is an ordered crystal, which stands for the alloy with equal parts"], "caution": "Some of these results are doubtful; see the notes after them.", "electron_barrier_eV": -0.01, "hole_barrier_eV": 0.53, "hse06_band_gap_eV": 0.52, "interface_energy_J_per_m2": 0.97, "interface_energy_with_no_reservoir_J_per_m2": 1.52, "values_are": "means over the cells", "cells_without_a_result": 0, "barrier_standard_error_eV": 0.14, "barrier_standard_error_is": "from the 0.14 eV by which such a contact's cells usually scatter", "chemical_potentials_against_the_elements_eV": {"In": -0.36, "Ga": -0.49, "As": -0.36, "Pd": -0.52, "Si": -1.04}, "cells": [{"contact_face": "(10-10)", "contact_strains_percent": [1.5, -6.2], "area_angstrom2": 86.3, "formula": "As40Ga21In24Pd64Si28", "electron_barrier_eV": -0.01, "hole_barrier_eV": 0.53, "interface_energy_J_per_m2": 0.97, "rough_electron_barriers_at_the_semiconductors_upper_and_lower_faces_from_the_field_in_its_middle_eV": [0.1, -0.12], "k_mesh": [4, 4, 1], "largest_force_eV_per_angstrom": 0.112, "relaxation_settled": true, "thickest_mixed_layer_angstrom": 0.6, "contact_atoms": 92, "contact_atoms_over_3.6_angstrom_from_the_semiconductors": 61, "structure_from_the_learned_potential": {"lattice_angstrom": [[4.154, 8.308, 0.0], [-8.308, 4.154, 0.0], [4.391, -1.586, 40.156]], "species": ["Pd", "Pd", "Pd", "Pd", "Pd", "Pd", "Pd", "Si", "Pd", "Si", "Si", "Pd", "Si", "Pd", "Pd", "Pd", "Pd", "Pd", "Pd", "Ga", "In", "In", "In", "Pd", "In", "Pd", "As", "As", "As", "As", "As", "In", "Ga", "Ga", "Ga", "Ga", "Ga", "As", "As", "As", "As", "As", "In", "In", "In", "In", "In", "As", "As", "As", "As", "As", "Ga", "Ga", "Ga", "Ga", "Ga", "As", "As", "As", "As", "As", "In", "In", "In", "In", "In", "As", "As", "As", "As", "As", "Ga", "Ga", "Ga", "Ga", "Ga", "As", "As", "As", "As", "As", "In", "In", "In", "In", "In", "As", "As", "As", "As", "As", "Ga", "Ga", "Ga", "Ga", "Ga", "As", "As", "As", "As", "As", "In", "In", "In", "In", "Pd", "Pd", "Pd", "Si", "Si", "Pd", "Pd", "Pd", "Pd", "Pd", "Si", "Si", "Pd", "Pd", "Pd", "Pd", "Pd", "Pd", "Pd", "Si", "Si", "Si", "Si", "Pd", "Pd", "Pd", "Pd", "Pd", "Pd", "Pd", "Pd", "Si", "Si", "Si", "Si", "Pd", "Pd", "Pd", "Pd", "Pd", "Pd", "Pd", "Pd", "Si", "Si", "Si", "Si", "Pd", "Pd", "Pd", "Pd", "Pd", "Pd", "Pd", "Pd", "Si", "Si", "Si", "Si", "Pd", "Pd", "Pd", "Pd", "Pd", "Pd", "Pd", "Pd", "Si", "Si", "Si", "Si"], "cartesian_positions_angstrom": [[-5.224, 10.705, -14.832], [-1.884, 11.76, -14.587], [0.143, 5.705, -14.595], [-2.858, 4.564, -14.48], [-3.143, 9.506, -13.526], [-6.063, 8.712, -13.101], [-0.678, 3.581, -13.021], [-3.92, 11.895, -13.265], [0.314, 10.669, -13.036], [1.557, 7.004, -13.005], [-4.718, 4.629, -12.881], [-0.805, 8.05, -12.751], [-1.646, 5.83, -12.805], [-3.858, 6.829, -12.745], [2.674, 9.26, -12.59], [-6.846, 5.877, -12.984], [-5.045, 10.983, -11.196], [0.4, 5.853, -11.243], [-2.155, 11.406, -11.782], [0.402, 0.803, -10.816], [-2.957, 8.788, -10.952], [0.848, 8.601, -10.66], [-6.625, 7.679, -10.69], [-5.282, 5.336, -10.581], [-2.252, 3.423, -10.751], [-2.239, 6.213, -10.356], [0.52, 10.342, -8.529], [-0.28, 6.233, -8.838], [-0.335, 2.158, -8.825], [-4.037, 6.29, -8.722], [-4.353, 10.453, -8.741], [-1.834, 11.254, -9.174], [-4.005, 4.345, -7.174], [-4.2, 8.384, -7.333], [-0.094, 0.116, -7.329], [0.042, 4.217, -7.392], [-0.026, 8.235, -7.282], [-6.229, 4.163, -5.99], [2.06, 4.154, -5.956], [2.045, 8.282, -5.902], [-1.956, 4.157, -5.889], [-2.114, 8.319, -5.954], [-2.077, 10.385, -4.323], [-6.231, 6.231, -4.323], [2.077, 6.231, -4.323], [-2.077, 2.077, -4.323], [-2.077, 6.231, -4.323], [-4.154, 2.077, -2.726], [-4.154, 6.231, -2.726], [-4.154, 10.385, -2.726], [0.0, 2.077, -2.726], [0.0, 6.231, -2.726], [-4.154, 4.154, -1.363], [-4.154, 8.308, -1.363], [0.0, 0.0, -1.363], [0.0, 4.154, -1.363], [0.0, 8.308, -1.363], [-6.231, 4.154, 0.0], [2.077, 4.154, 0.0], [2.077, 8.308, 0.0], [-2.077, 4.154, 0.0], [-2.077, 8.308, 0.0], [-2.077, 10.385, 1.597], [-6.231, 6.231, 1.597], [2.077, 6.231, 1.597], [-2.077, 2.077, 1.597], [-2.077, 6.231, 1.597], [-4.154, 2.077, 3.195], [-4.154, 6.231, 3.195], [-4.154, 10.385, 3.195], [0.0, 2.077, 3.195], [0.0, 6.231, 3.195], [-4.154, 4.154, 4.557], [-4.154, 8.308, 4.557], [0.0, 0.0, 4.557], [0.0, 4.154, 4.557], [0.0, 8.308, 4.557], [-6.229, 4.144, 5.928], [2.081, 4.142, 5.93], [2.073, 8.28, 5.924], [-2.079, 4.179, 5.918], [-2.076, 8.308, 5.931], [-2.106, 2.079, 7.465], [-2.106, 10.384, 7.536], [-6.198, 6.216, 7.53], [2.05, 6.206, 7.541], [-2.048, 6.246, 7.542], [-0.028, 2.112, 9.038], [0.0, 10.369, 9.107], [-4.182, 10.367, 9.142], [-4.113, 6.182, 9.155], [-0.001, 6.229, 9.194], [-0.086, 0.064, 10.382], [-4.205, 8.262, 10.488], [-4.051, 4.085, 10.52], [-0.028, 4.102, 10.508], [0.081, 8.348, 10.521], [-6.272, 4.246, 11.642], [-2.067, 8.275, 11.888], [2.049, 4.132, 11.873], [2.115, 8.527, 11.951], [-2.023, 3.903, 12.021], [-2.752, 10.642, 13.219], [-1.689, 6.08, 13.47], [2.017, 6.337, 13.381], [-6.287, 6.14, 13.46], [-1.792, 2.023, 13.704], [-0.691, 8.928, 14.115], [-3.797, 8.082, 14.096], [-0.386, 3.14, 15.32], [-3.476, 2.099, 15.406], [-4.405, 10.57, 15.393], [0.501, 5.322, 15.379], [-2.524, 4.274, 15.416], [-5.621, 3.196, 15.511], [-7.851, 5.036, 15.478], [-5.648, 8.423, 15.579], [-2.419, 9.274, 15.736], [-4.918, 5.954, 15.762], [1.571, 8.0, 15.682], [-1.69, 6.933, 16.008], [-1.635, 1.944, 17.062], [-7.028, 7.169, 17.13], [-0.502, 9.167, 17.155], [-3.89, 8.079, 17.205], [-3.136, 5.723, 17.473], [-6.255, 4.731, 17.424], [0.225, 6.878, 17.477], [3.399, 7.953, 17.387], [2.303, 5.664, 17.661], [-0.903, 4.625, 17.807], [-2.87, 10.596, 17.844], [-3.95, 3.449, 17.749], [-5.114, 6.474, 19.047], [0.232, 1.346, 19.094], [-1.844, 7.557, 19.054], [1.382, 8.652, 19.076], [-4.136, 8.905, 19.44], [1.181, 3.788, 19.43], [-0.836, 9.96, 19.426], [-1.97, 2.717, 19.371], [-4.772, 11.206, 19.781], [0.489, 6.081, 19.78], [-5.836, 3.892, 19.775], [-2.846, 4.976, 19.783], [-5.82, 9.16, 21.433], [-0.648, 3.916, 21.171], [-2.707, 10.075, 21.36], [-3.746, 2.855, 21.393], [1.756, 7.365, 21.439], [-1.477, 6.324, 21.244], [-7.643, 4.258, 21.351], [-4.594, 5.22, 21.427], [-3.667, 7.422, 21.274], [-6.653, 6.49, 21.39], [-0.374, 8.485, 21.302], [-1.443, 1.261, 21.369], [-4.677, 11.242, 23.024], [0.299, 5.989, 22.885], [-5.895, 3.92, 22.979], [-2.651, 4.94, 22.928], [-4.094, 8.917, 23.27], [1.236, 3.774, 23.336], [-0.929, 9.981, 23.151], [-1.909, 2.678, 23.272], [1.288, 8.575, 23.614], [-1.988, 7.577, 23.452], [0.274, 1.443, 23.652], [-4.901, 6.475, 23.686], [2.19, 5.637, 24.98], [-0.748, 4.373, 24.91], [-2.871, 11.005, 25.232], [-3.97, 3.454, 24.931], [3.276, 7.907, 25.32], [-0.154, 6.701, 25.167], [-5.95, 4.885, 25.396], [-2.897, 5.865, 25.25]]}, "structure_relaxed_in_r2scan": {"lattice_angstrom": [[4.154, 8.308, 0.0], [-8.308, 4.154, 0.0], [4.374, -1.595, 40.143]], "species": ["Pd", "Pd", "Pd", "Pd", "Pd", "Pd", "Pd", "Si", "Pd", "Si", "Si", "Pd", "Si", "Pd", "Pd", "Pd", "Pd", "Pd", "Pd", "Ga", "In", "In", "In", "Pd", "In", "Pd", "As", "As", "As", "As", "As", "In", "Ga", "Ga", "Ga", "Ga", "Ga", "As", "As", "As", "As", "As", "In", "In", "In", "In", "In", "As", "As", "As", "As", "As", "Ga", "Ga", "Ga", "Ga", "Ga", "As", "As", "As", "As", "As", "In", "In", "In", "In", "In", "As", "As", "As", "As", "As", "Ga", "Ga", "Ga", "Ga", "Ga", "As", "As", "As", "As", "As", "In", "In", "In", "In", "In", "As", "As", "As", "As", "As", "Ga", "Ga", "Ga", "Ga", "Ga", "As", "As", "As", "As", "As", "In", "In", "In", "In", "Pd", "Pd", "Pd", "Si", "Si", "Pd", "Pd", "Pd", "Pd", "Pd", "Si", "Si", "Pd", "Pd", "Pd", "Pd", "Pd", "Pd", "Pd", "Si", "Si", "Si", "Si", "Pd", "Pd", "Pd", "Pd", "Pd", "Pd", "Pd", "Pd", "Si", "Si", "Si", "Si", "Pd", "Pd", "Pd", "Pd", "Pd", "Pd", "Pd", "Pd", "Si", "Si", "Si", "Si", "Pd", "Pd", "Pd", "Pd", "Pd", "Pd", "Pd", "Pd", "Si", "Si", "Si", "Si", "Pd", "Pd", "Pd", "Pd", "Pd", "Pd", "Pd", "Pd", "Si", "Si", "Si", "Si"], "cartesian_positions_angstrom": [[-5.209, 10.738, -14.812], [-1.839, 11.781, -14.586], [0.136, 5.726, -14.596], [-2.844, 4.575, -14.486], [-3.117, 9.535, -13.539], [-6.074, 8.769, -13.107], [-0.676, 3.621, -12.969], [-3.864, 11.921, -13.272], [0.318, 10.68, -13.068], [1.53, 7.033, -13.0], [-4.694, 4.647, -12.884], [-0.806, 8.063, -12.792], [-1.661, 5.849, -12.791], [-3.849, 6.865, -12.78], [2.708, 9.259, -12.677], [-6.808, 5.926, -12.996], [-5.047, 11.001, -11.232], [0.356, 5.938, -11.217], [-2.127, 11.428, -11.776], [0.4, 0.838, -10.86], [-2.974, 8.787, -10.96], [0.832, 8.7, -10.73], [-6.689, 7.721, -10.709], [-5.236, 5.419, -10.637], [-2.32, 3.442, -10.738], [-2.27, 6.192, -10.33], [0.379, 10.281, -8.525], [-0.304, 6.207, -8.802], [-0.327, 2.152, -8.843], [-4.076, 6.244, -8.667], [-4.344, 10.431, -8.76], [-1.873, 11.411, -9.166], [-3.985, 4.33, -7.141], [-4.185, 8.362, -7.336], [-0.099, 0.12, -7.341], [0.048, 4.197, -7.396], [-0.044, 8.196, -7.266], [-6.23, 4.162, -5.976], [2.068, 4.15, -5.958], [2.044, 8.281, -5.903], [-1.931, 4.139, -5.872], [-2.123, 8.312, -5.932], [-2.077, 10.385, -4.323], [-6.231, 6.231, -4.323], [2.077, 6.231, -4.323], [-2.077, 2.077, -4.323], [-2.077, 6.231, -4.323], [-4.154, 2.077, -2.726], [-4.154, 6.231, -2.726], [-4.154, 10.385, -2.726], [0.0, 2.077, -2.726], [0.0, 6.231, -2.726], [-4.154, 4.154, -1.363], [-4.154, 8.308, -1.363], [0.0, 0.0, -1.363], [0.0, 4.154, -1.363], [0.0, 8.308, -1.363], [-6.231, 4.154, 0.0], [2.077, 4.154, 0.0], [2.077, 8.308, 0.0], [-2.077, 4.154, 0.0], [-2.077, 8.308, 0.0], [-2.077, 10.385, 1.597], [-6.231, 6.231, 1.597], [2.077, 6.231, 1.597], [-2.077, 2.077, 1.597], [-2.077, 6.231, 1.597], [-4.154, 2.077, 3.195], [-4.154, 6.231, 3.195], [-4.154, 10.385, 3.195], [0.0, 2.077, 3.195], [0.0, 6.231, 3.195], [-4.154, 4.154, 4.557], [-4.154, 8.308, 4.557], [0.0, 0.0, 4.557], [0.0, 4.154, 4.557], [0.0, 8.308, 4.557], [-6.231, 4.141, 5.921], [2.08, 4.138, 5.927], [2.07, 8.275, 5.92], [-2.078, 4.17, 5.908], [-2.076, 8.311, 5.927], [-2.112, 2.073, 7.47], [-2.106, 10.385, 7.545], [-6.2, 6.207, 7.534], [2.049, 6.199, 7.55], [-2.036, 6.236, 7.536], [-0.035, 2.09, 9.04], [-0.003, 10.36, 9.115], [-4.183, 10.362, 9.15], [-4.103, 6.156, 9.133], [-0.003, 6.211, 9.2], [-0.109, 0.054, 10.422], [-4.186, 8.233, 10.473], [-4.043, 4.077, 10.532], [-0.042, 4.075, 10.519], [0.088, 8.327, 10.543], [-6.268, 4.243, 11.644], [-2.069, 8.261, 11.888], [2.071, 4.101, 11.828], [2.089, 8.508, 11.988], [-2.033, 3.925, 12.03], [-2.777, 10.631, 13.213], [-1.525, 6.082, 13.456], [2.05, 6.272, 13.352], [-6.326, 6.142, 13.468], [-1.824, 2.061, 13.737], [-0.676, 8.973, 14.11], [-3.779, 8.102, 14.106], [-0.378, 3.192, 15.291], [-3.483, 2.114, 15.452], [-4.406, 10.596, 15.404], [0.506, 5.367, 15.373], [-2.558, 4.297, 15.43], [-5.621, 3.216, 15.528], [-7.828, 5.077, 15.523], [-5.65, 8.464, 15.575], [-2.418, 9.294, 15.73], [-4.939, 5.97, 15.778], [1.58, 8.026, 15.708], [-1.722, 6.937, 16.003], [-1.607, 1.954, 17.038], [-7.018, 7.21, 17.136], [-0.515, 9.142, 17.139], [-3.894, 8.084, 17.191], [-3.152, 5.704, 17.461], [-6.235, 4.746, 17.439], [0.206, 6.861, 17.473], [3.394, 7.944, 17.384], [2.303, 5.68, 17.668], [-0.908, 4.616, 17.776], [-2.857, 10.573, 17.847], [-3.912, 3.393, 17.779], [-5.119, 6.493, 19.043], [0.244, 1.35, 19.071], [-1.862, 7.575, 19.054], [1.382, 8.685, 19.078], [-4.123, 8.915, 19.435], [1.156, 3.793, 19.438], [-0.853, 9.953, 19.418], [-1.941, 2.726, 19.37], [-4.764, 11.212, 19.77], [0.469, 6.079, 19.776], [-5.832, 3.892, 19.765], [-2.83, 4.975, 19.769], [-5.819, 9.17, 21.436], [-0.651, 3.927, 21.186], [-2.716, 10.094, 21.375], [-3.739, 2.859, 21.376], [1.748, 7.379, 21.413], [-1.484, 6.326, 21.238], [-7.635, 4.253, 21.349], [-4.584, 5.228, 21.397], [-3.652, 7.43, 21.273], [-6.656, 6.482, 21.376], [-0.389, 8.482, 21.291], [-1.423, 1.261, 21.363], [-4.689, 11.237, 23.006], [0.3, 6.017, 22.873], [-5.864, 3.916, 22.968], [-2.662, 4.952, 22.923], [-4.11, 8.92, 23.253], [1.192, 3.774, 23.299], [-0.916, 9.975, 23.132], [-1.893, 2.693, 23.248], [1.276, 8.613, 23.594], [-1.995, 7.595, 23.468], [0.284, 1.431, 23.632], [-4.911, 6.494, 23.663], [2.168, 5.639, 24.949], [-0.736, 4.377, 24.873], [-2.876, 11.037, 25.213], [-3.934, 3.453, 24.925], [3.26, 7.893, 25.273], [-0.166, 6.703, 25.169], [-5.912, 4.899, 25.38], [-2.916, 5.872, 25.238]]}}], "notes_on_the_results": {"notes": ["at electron barriers under 0.17 eV the Fermi level is inside r²SCAN's own conduction band, whose electrons may hold the barrier up", "the search could add or remove atoms at the chemical potentials given, as if from a reservoir, and the interface energy includes what that gained; had the two crystals been their only source, with pure elements left over or the alloy's proportions shifted, the same cells would give 1.52 J/m², or less if those elements reacted in turn", "along (001) this ordered alloy is a stack of pure planes, and the search tried only three of each face's four endings, so which parent compound's layer meets the contact, and a surplus of up to a plane, may come from that limit or from only a slight preference", "the calculated gap is 0.2 to 0.4 eV narrower than the measured one"]}, "run_times": ["structure search with the learned potential PET-MAD (177 atoms): 957 s on 16 vCPUs (AMD EPYC).", "r²SCAN relaxation in our DFT code (177 atoms): 356 s on 16 vCPUs (Intel Xeon).", "r²SCAN single point in our DFT code (177 atoms): 526 s on 60 vCPUs (AMD EPYC)."]}